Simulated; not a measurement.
{"material": "amorphous Si₇₇B₁₂Zr₁₁ oxide", "nominal_atomic_percent": {"B": 4.08, "O": 65.99, "Si": 26.19, "Zr": 3.74}, "how_its_cells_were_made": "The learned potential PET-MAD-S 1.6 cooled 6 melts of about 100 atoms (starting temperature 4100 to 4500 K) at 110 to 120 K/ps, with its pressure corrected to DFT's, to 45% of their starting temperature, and then to 300 K in a few ps. VASP, in r²SCAN+rVV10 without spin, then relaxed each glass's atoms and volume at 0 K. Springs kept the hot anions from pairing. So fast a quench leaves more disorder than a real glass has, and the composition may really crystallise or unmix.", "cell": "Number 4 of 6. One cell's values scatter about the glass's.", "atoms_in_the_cell": {"B": 4, "O": 66, "Si": 26, "Zr": 4}, "structure": {"method": "A learned potential's quench, last relaxed in r²SCAN+rVV10 by our DFT code.", "cubic_cell_side_angstrom": 11.367, "positions_angstrom": {"B": [[3.69, 8.6, 8.93], [1.17, 5.58, 8.74], [4.46, 2.82, 8.55], [7.56, 6.93, 9.43]], "O": [[5.43, 3.13, 0.57], [5.12, 5.65, 11.12], [9.94, 4.75, 6.51], [7.4, 1.0, 6.76], [0.15, 9.96, 8.99], [7.67, 1.59, 0.75], [9.72, 7.38, 6.77], [2.21, 5.52, 7.85], [2.85, 6.8, 0.23], [9.56, 3.59, 8.88], [3.03, 5.14, 5.36], [7.91, 7.21, 10.86], [9.51, 10.49, 10.74], [7.68, 4.14, 1.65], [1.84, 9.23, 4.4], [3.6, 4.7, 2.85], [8.53, 10.38, 5.39], [7.99, 5.12, 4.1], [3.49, 7.21, 3.79], [0.96, 10.29, 2.19], [9.08, 9.59, 8.28], [6.92, 7.2, 2.91], [0.61, 6.21, 5.86], [7.54, 3.68, 10.52], [4.3, 9.32, 5.21], [9.73, 5.34, 10.8], [1.01, 3.29, 2.62], [2.23, 1.17, 1.47], [7.24, 7.32, 5.53], [4.37, 2.01, 3.4], [2.24, 0.15, 8.64], [9.61, 3.18, 3.22], [4.28, 7.48, 9.45], [7.82, 3.46, 6.93], [6.31, 10.07, 6.55], [1.48, 1.34, 6.42], [6.24, 0.36, 4.47], [10.27, 8.01, 10.21], [9.87, 7.01, 1.37], [4.25, 3.7, 9.57], [0.61, 7.71, 2.7], [10.27, 2.14, 6.94], [2.99, 4.15, 0.4], [10.81, 0.48, 5.05], [3.93, 0.13, 6.62], [9.11, 0.09, 3.07], [1.39, 5.2, 10.02], [11.29, 5.99, 8.36], [7.07, 7.85, 8.63], [0.73, 5.61, 1.11], [10.93, 0.78, 1.03], [5.58, 2.6, 5.7], [5.48, 5.62, 4.5], [5.75, 2.46, 8.28], [1.5, 10.82, 11.08], [2.75, 7.58, 6.28], [7.75, 9.83, 1.36], [2.54, 9.04, 9.48], [10.59, 9.46, 4.04], [10.91, 5.36, 3.36], [4.33, 9.24, 7.92], [7.93, 5.7, 8.99], [0.19, 3.11, 4.96], [3.38, 2.37, 7.87], [7.04, 2.64, 3.59], [5.14, 8.19, 0.48]], "Si": [[10.69, 6.14, 6.84], [2.15, 6.07, 6.33], [1.59, 10.36, 9.56], [3.92, 5.64, 4.08], [1.04, 0.15, 1.1], [1.95, 5.46, 0.11], [7.1, 3.07, 0.58], [0.02, 1.76, 5.84], [4.52, 4.15, 11.06], [8.1, 3.79, 3.19], [0.65, 9.2, 3.31], [5.74, 1.93, 4.22], [6.61, 2.41, 6.92], [2.74, 0.98, 7.36], [8.7, 4.54, 9.83], [6.92, 6.34, 4.3], [9.58, 6.91, 11.13], [4.65, 10.04, 6.6], [3.08, 8.33, 4.87], [9.41, 3.46, 7.28], [10.05, 9.56, 9.56], [11.12, 3.73, 3.52], [7.14, 11.2, 5.69], [4.33, 7.09, 11.02], [9.78, 10.83, 4.34], [11.2, 6.42, 2.19]], "Zr": [[6.97, 8.15, 1.23], [8.08, 8.46, 6.97], [9.01, 0.12, 1.05], [2.91, 2.85, 2.28]]}}, "density": {"method": "The volume that VASP's r²SCAN+rVV10 gave after the learned potential's quench.", "known_error": "It was 4% from the measured density (root mean square) in 45 oxide glasses and dense films.", "g_per_cm3": 2.48}, "thermal_conductivity": {"method": "Calculated by the harmonic theory of Allen and Feldman, in r²SCAN+rVV10 without spin, by our plane-wave PAW DFT code. That relaxed the cell's atoms again at its volume, to 0.003 eV/Å, and found its force constants by perturbation theory, at 500 eV and Γ. They were interpolated to 4×4×4 wavevectors, with the long-ranged forces of the Born charges. A mode's diffusivity sums its couplings to the others by the heat flux, and we gave that sum's delta function a Gaussian's standard deviation of 1.5 meV, which is four spacings of the lower half of the modes. The modes have Bose–Einstein statistics, and the structure is frozen at every temperature. Anharmonicity, the long free paths of sound waves, any electrons' heat and a film's interfaces are left out.", "known_error": "It usually reads low, and it failed its check on films. For about 55 bulk oxide glasses at room temperature, it gave a median 0.8 of the measured value, and 0.65 to 1.1 for eight in ten. About a quarter of those were measured as diffusivities, which we multiplied by our own heat capacities. For 19 oxide and nitride films the median was 0.8 too, but that range was 0.5 to 1.6, and it predicted the changes between one laboratory's films no better than assuming none. In–Zn and In–Ga–Zn oxides read 0.45 to 0.75, and no oxide of Hf or Zr could be checked. Other temperatures are nearly unchecked, and the cold values can be much lower still, as Si₃N₄'s was at 100 K.", "cautions": ["Some of these results are doubtful; see the notes after them."], "at_300_k_w_per_m_k": 0.842, "along_x_y_and_z_at_300_k_w_per_m_k": [0.909, 0.784, 0.834], "by_temperature_w_per_m_k": {"100 K": 0.458, "150 K": 0.609, "200 K": 0.712, "250 K": 0.786, "300 K": 0.842, "400 K": 0.921, "500 K": 0.972, "600 K": 1.01}, "notes_on_the_results": {"cautions": ["In this cell, some interpolated modes away from Γ are imaginary, and are left out."]}}, "dielectric_response": {"method": "Perturbation theory in r²SCAN+rVV10 by our DFT code, on a shifted 2×2×2 mesh, with the ions' part from the harmonic modes at Γ. One soft mode can dominate that part in a cell.", "known_error": "These weren't themselves checked against measurements. In 356 oxide cells both constants were a median 2% above those of a method in VASP, whose static constant erred by about 25% against measured oxides. That one was 1.6 to 1.8 times too high for five of nine films with much La or Zr, and only 0.4 to 0.6 of the four highest measured constants, those of Nb₂O₅, SrTa₂O₆, LaLuO₃ and a bismuth borate.", "electronic_dielectric_constant": 2.36, "static_dielectric_constant": 4.78, "mean_born_charges_e": {"B": 2.3, "O": -1.73, "Si": 3.33, "Zr": 4.54}}, "run_times": ["r²SCAN+rVV10 relaxation, perturbation theory with a field and Allen–Feldman sums in our DFT code (100 atoms): 447 s on 16 vCPUs (AMD EPYC)."]}